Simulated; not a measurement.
{"formula": "Cu2MnSnSe2S2", "space_group": "C2", "property": "electronic permittivity and Born charges", "method": {"name": "HSE06 perturbation theory, with the ions held, on the structure from r²SCAN, in its magnetic order", "program": "dft", "known_error": "In our tests of HSE06 on 15 magnetic insulators, beside four in which it gave no value or didn't finish, the electronic permittivity was typically 6% from the measured one, and no crystal's mean error was much over 10%, except in two compounds of Eu, whose values were 20 and 51% too high."}, "notes": ["The indices and the reflectance, at normal incidence, hold well below the gap and above the vibrations, and the polarisability is by Clausius and Mossotti's relation. A single permittivity is a mean over directions, and the single index and the reflectance follow from the mean electronic permittivity. The principal indices are listed lowest first, and the birefringence is their spread.", "Tensors have x along a and y in the plane of a and b, and a Born tensor is that of the atom at its site's listed position, with a row for each direction of the field.", "The structure's stability wasn't tested in HSE06.", "The values leave out spin–orbit coupling.", "The remaining notes are on the crystal's structure and ground state.", "r²SCAN can choose the wrong magnetic order, or give one to a crystal that really has none."], "caution": "Some of these results are doubtful; see the notes after them.", "structure": {"cell": {"a": 12.428, "b": 5.614, "c": 5.63, "beta": 116.69}, "sites": [["Cu", "4c", 0.2503, 0, 0.2788], ["Mn", "2a", 0, 0.4815, 0], ["Sn", "2b", 0, 0.0066, 0.5], ["Se", "4c", 0.138, 0.746, 0.8919], ["S", "4c", 0.1333, 0.2512, 0.3821]], "relaxed_in": "r²SCAN", "starting_structure": "a calculated one from the Open Quantum Materials Database"}, "values": {"electronic_permittivity": 7.52, "refractive_index": 2.74, "principal_refractive_indices": [2.703, 2.706, 2.818], "birefringence": 0.115, "reflectance_below_the_gap": 0.217, "electronic_polarisability_Å3_per_formula_unit": 28.7, "electronic_permittivity_tensor": [[7.82, 0, 0.26], [0, 7.32, 0], [0.26, 0, 7.43]], "born_charges_e": [{"site": "Cu", "mean": 0.86, "tensor": [[0.8, 0.22, -0.06], [0.03, 0.87, 0.16], [-0.02, -0.05, 0.9]]}, {"site": "Mn", "mean": 2.0, "tensor": [[1.72, 0, -0.2], [0, 2.19, 0], [-0.23, 0, 2.09]]}, {"site": "Sn", "mean": 3.06, "tensor": [[3.1, 0, 0.04], [0, 3.02, 0], [0.04, 0, 3.07]]}, {"site": "Se", "mean": -1.59, "tensor": [[-1.5, -0.2, -0.05], [-0.4, -1.63, 0.32], [0.2, 0.45, -1.64]]}, {"site": "S", "mean": -1.8, "tensor": [[-1.71, -0.44, 0.19], [-0.2, -1.85, 0.61], [-0.09, 0.44, -1.84]]}]}, "ground_state": {"method": "r²SCAN", "program": "dft", "energy_above_hull_meV_per_atom": 25, "magnetic_order": "antiferromagnetic"}, "notes_on_the_results": {"notes": ["Those differ slightly, which adds to the error of any difference between the runs, and can by itself fail a check.", "The field's first k-mesh was too coarse, so HSE06's response is from a finer one.", "Where the gap without exact exchange is narrow or closed, as it is here, HSE06's electronic permittivity can be far off.", "The remaining notes are on the crystal's structure and ground state.", "Without a U, the gap in r²SCAN of a compound with moments on an open d shell can be several times too narrow."]}, "run_times": {"this_property": ["HSE06 single point (16 atoms, 30 k-points, spin-polarised): 86 s on 16 vCPUs (Intel Xeon).", "HSE06 DFPT permittivity and Born charges with their ground state (16 atoms, 30 k-points, spin-polarised): 93 min on 32 vCPUs (Intel Xeon).", "PBEsol+U single point, 4 runs (16 atoms, spin-polarised): from 14 s (25 k-points, light settings) to 24 s (30 k-points) on 4 vCPUs, summing to 82 s.", "PBEsol+U single point (16 atoms, 288 k-points, spin-polarised): 70 s on 16 vCPUs (Intel Xeon).", "PBEsol+U search for the lowest filling of the orbitals, 2 runs (16 atoms, 15 k-points, spin-polarised, light settings): 32 to 36 s each on 4 vCPUs.", "PBEsol+U single point with band energies, 3 runs (16 atoms, 288 k-points, spin-polarised): from 28 s (bands at 5 k-points) to 3.7 min (bands at 183 k-points) on 16 vCPUs, summing to 5.2 min.", "HSE06 DFPT permittivity and Born charges with their ground state (16 atoms, 98 k-points, further k-points of its own for the field's response, spin-polarised): 9.3 h on 32 vCPUs (Intel Xeon).", "Together these used 349 vCPU-hours."]}}